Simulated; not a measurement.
{"formula": "SrPtSi", "space_group": "P2_13", "property": "surface energy and work function", "of": {"face": "(1 0 0)", "termination": "Pt, with Sr at 0.28 Å beneath it as cut"}, "method": {"name": "r²SCAN on a slab", "program": "dft", "known_error": "In our r²SCAN tests, work functions were 0.2 eV too low on average and up to 0.7 (37 faces of 16 crystals), and five elements' mean surface energies within 21% of measurement; compounds' are untested."}, "notes": ["The surface stress is rough: in our test on one face of a metal, it went from 0.8 to 1.9 N/m with the mesh and the thickness.", "The slab is bare and stoichiometric. A learned potential (PET-OMat) chose its cut and starting positions, from which r²SCAN relaxed it. A reconstruction may have been missed, and no other thickness was tried.", "The values leave out spin–orbit coupling."], "values": {"surface_energy_J_per_m2": 1.26, "work_function_eV": 3.3, "tensile_surface_stress_averaged_over_directions_N_per_m": 0.4, "outer_atoms_move_out_from_slab_middle_A": {"Pt": -0.17}}, "structure": {"cell": {"a": 6.51}, "sites": [["Sr", "4a", 0.1184, 0.1184, 0.1184], ["Pt", "4a", 0.8385, 0.8385, 0.8385], ["Si", "4a", 0.409, 0.409, 0.409]], "relaxed_in": "r²SCAN", "starting_structure": "a calculated one from the Materials Project", "slab": {"atoms": 24, "thickness_A": 13.0, "surface_cell": {"a": 6.51, "b": 6.51, "gamma": 90.0}}}, "ground_state": {"method": "r²SCAN", "program": "dft", "energy_above_hull_meV_per_atom": 0, "magnetic_order": "none"}, "notes_on_the_results": {"notes": ["The cut breaks 9.4 Sr–Pt (3.31 Å), 9.4 Sr–Si (3.28 to 3.37 Å), 9.4 Sr–Sr (3.99 Å) and 4.7 Pt–Si (2.35 Å) bonds per nm², for the two new faces together.", "Another cut of this face gives 1.27 J/m²."]}, "run_times": {"this_property": ["The learned potential PET-OMat, first guess at the structure, which DFT may not use (12 atoms): 15 s on 4 vCPUs (AMD EPYC).", "The learned potential PET-OMat, screening and relaxations of candidate slabs, 3 runs (at most 112 atoms): from 66 s (1 face) to 5.2 min (9 faces) on 16 vCPUs (AMD EPYC), summing to 7.6 min.", "r²SCAN relaxation in a fixed cell, 6 runs (cell with vacuum): from 33 s (36 atoms, 16 k-points, 4 steps) to 3.5 min (36 atoms, 24 k-points, 5 steps) on 16 vCPUs, summing to 8.6 min.", "r²SCAN single point, 8 runs: from 36 s (12 atoms, 810 k-points) to 2.1 min (36 atoms, 54 k-points, cell with vacuum) on 16 vCPUs (AMD EPYC), summing to 8.7 min.", "r²SCAN single point (12 atoms, 648 k-points): 72 s on 4 vCPUs (AMD EPYC).", "Together these used 6.7 vCPU-hours.", "These runs were for 6 cuts of its faces together."]}}